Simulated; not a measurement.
{"formula": "MnCO3", "space_group": "R-3c", "property": "relaxed structure and ground state", "method": {"name": "HSEsol", "program": "dft", "in_general": "The crystal is relaxed with density functional theory in a plane-wave PAW code, using HSEsol, a hybrid of PBEsol with a quarter of exact exchange at short range, with spin. DFT starts from a learned potential's guess (PET-MAD or PET-OMat) where that lies near the starting structure, and from the starting structure too where the guess goes far. A few collinear magnetic orders are tried wherever a moment survives, and the relaxation keeps the starting symmetry unless such an order lowers it. All this is at 0 K, for perfectly ordered crystals, without zero-point energy, spin–orbit coupling, a Hubbard U or long-range dispersion forces. Here r²SCAN relaxes each crystal first and searches its magnetic orders. HSEsol then relaxes it again on a coarser k-mesh, and its energy is corrected to the usual mesh by the change that r²SCAN shows between the two. In HSE06, where we tested it, that leaves an error of about 2 meV per atom in an insulator, and up to 20 in a metal. Where both functionals give a crystal no moments and a gap of over 0.15 eV, and r²SCAN shows that the coarser mesh displaces its structure, that is corrected in the same way.", "caveats": ["HSEsol keeps HSE06's screening length, which HSE06's authors chose partly by its agreement with 13 solids' measured band gaps, and this crystal may have been among them."]}, "values": {"volume_Å3_per_atom": 10.02, "density_g_per_cm3": 3.81, "formation_energy_eV_per_atom": -1.81, "band_gap_eV": 5.23, "least_direct_gap_eV": 5.37, "magnetic_order": "antiferromagnetic", "net_spin_moment_μB_per_formula_unit": 0.0, "largest_atomic_spin_moment_μB": 4.28}, "structure": {"cell": {"a": 4.738, "c": 15.453}, "sites": [["Mn", "6b", 0, 0, 0], ["C", "6a", 0, 0, 0.25], ["O", "18e", 0.2693, 0, 0.25]], "relaxed_in": "HSEsol", "starting_structure": "a measured one from the Crystallography Open Database", "before_relaxation": {"space_group": "R-3c", "cell": {"a": 4.773, "c": 15.642}, "sites": [["Mn", "6b", 0, 0, 0], ["C", "6a", 0, 0, 0.25], ["O", "18e", 0.2695, 0, 0.25]]}}, "measured": ["Measured at an unlisted temperature: a = 4.773 Å and c = 15.642 Å (Maslen et al., Acta Crystallographica B, 1995; COD 2101387). The relaxed volume is 2.6% smaller. In the measured cell, the relaxed fractional coordinates put every atom within 0.01 Å of its measured place."], "notes_on_the_results": {"notes": ["Relaxed MnCO₃: space group R-3c, 10 atoms in the primitive cell, 10.02 Å³ per atom, 3.81 g/cm³", "Neighbours: Mn has 6 O at 2.17 Å [MnO₆ octahedron]. C has 3 O at 1.28 Å. O has 1 C at 1.28 Å and 2 Mn at 2.17 Å. The shortest Mn–Mn distance is 3.76 Å.", "Formation energy: −1.810 eV per atom, from antiferromagnetic δ-Mn (space group Im-3m, not its usual form), graphite (space group P6_3/mmc) and O₂ molecules.", "Magnetism: antiferromagnetic, with no net moment. Spins are opposed in all of the Mn–Mn pairs at 3.76 Å and in none at 4.74 Å. The spins form alternating (001) layers, 2.6 Å apart. The moments within atomic spheres, whose radii are about 0.4 of each atom's shortest bond and so grow with it, are Mn ±4.28 μB. r²SCAN searched the magnetic orders from six collinear starts, and its best with opposed spins was then relaxed in HSEsol, as were parallel spins. In HSEsol it lies 16.4 meV per Mn below them. In r²SCAN itself, the best order with opposed spins lies 20 meV per Mn below parallel spins.", "r²SCAN had relaxed the crystal to 10.24 Å³ per atom.", "Band gap (HSEsol): 5.23 eV, indirect, from the zone-boundary point k = (0.5, 0, 0.5) to the zone-boundary point k = (0, 0, 1.5). The least direct gap is 5.37 eV, at the zone-boundary point k = (0, 0, 1.5). On this structure r²SCAN's gap is 3.41 eV, and its least direct gap is 3.45 eV. Here k is in the reciprocal axes of the conventional cell."]}, "run_times": {"this_calculation": ["r²SCAN single point, 11 runs (spin-polarised): from 5 s (10 atoms, 4×4×4 k-mesh, light settings) to 19 s (20 atoms, 32 k-points, light settings) on 4 vCPUs, summing to 2.3 min.", "r²SCAN single point, 2 runs (10 atoms, 432 k-points, spin-polarised): 6 to 11 s each on 16 vCPUs (AMD EPYC).", "r²SCAN relaxation (10 atoms, 108 k-points, spin-polarised, 5 steps): 27 s on 4 vCPUs (AMD EPYC).", "HSEsol single point, 4 runs (10 atoms, 36 k-points, spin-polarised): 19 to 29 s each on 16 vCPUs, summing to 93 s.", "PBEsol+U single point, 2 runs (10 atoms, 25 k-points, spin-polarised): 3 s each on 4 vCPUs (Intel Xeon).", "HSEsol relaxation, 2 runs (10 atoms, 36 k-points, spin-polarised, 4 steps): 45 to 72 s each on 16 vCPUs.", "r²SCAN single point with band energies, 2 runs (10 atoms, 432 k-points, spin-polarised): 9 s (bands at 51 k-points) and 13 s (bands at 140 k-points) on 16 vCPUs.", "HSEsol single point with band energies (10 atoms, 4×4×4 k-mesh, bands at 3 k-points, spin-polarised): 39 s on 16 vCPUs (AMD EPYC).", "Together these used 88 vCPU-minutes."]}}